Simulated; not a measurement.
{"property": "hyperfine couplings of a paramagnetic defect, as ESR and ENDOR would see them", "host": "α-Al₂O₃", "formula": "Al2O3", "defect": "N on a site of O next to N on a site of O", "symbol": "N_O–N_O", "charge": -1, "spin_S": "1/2", "method": "Every coupling is calculated by DFT, and not measured, in the plane-wave PAW program VASP 6.6.1 (a patched build), with the tensors as in Szász, Hornos, Marsman and Gali (Phys. Rev. B 88, 075202). Each is under its method's name: the screened hybrid HSE06; DD-PBE0, an unscreened hybrid with a share of 1/ε∞ = 0.322 of exact exchange (with ε∞ from r²SCAN in our DFT code); the meta-GGA r²SCAN; or the GGA PBEsol. With less exact exchange a trapped carrier tends to spread further. The cell has 190 sites, on r²SCAN's lattice from our DFT code, with the Γ point alone, a cutoff of 400 eV and the PAW files Al_GW, N and O. The starting structure and the spin came from an earlier search over sites, shapes and spins, in r²SCAN and HSE06 in our DFT code. HSE06 relaxed it at that spin, aiming at forces under 0.05 eV/Å. Each method was then made self-consistent at that one structure and spin, from HSE06's orbitals. The contact term includes VASP's perturbative term for the core's polarisation at N and O, which VASP finds with a GGA's potential in every method. It leaves out the frozen core's polarisation at Al. The calculation is scalar-relativistic, with no spin–orbit coupling, and so has no g shift and no orbital term. It has no vibrations either. Nuclear spins, moments and abundances are from EasySpin's table, after Stone (IAEA INDC(NDS)-0658 and 0650).", "lab_check": "For nuclei other than transition-metal guests' own, the method passed its check against 73 measured couplings of 45 centres: HSE06's median error in a coupling's size was 7%, with 65 within 30%. DD-PBE0's was 7%, r²SCAN's 10% and PBEsol's 19%. HSE06's median error in 16 measured quadrupole couplings' sizes was 8%, and 58 of 71 centres had the point group of their source's model. Signs weren't checked, and many of the measured values were read from abstracts or from others' tables. Another 8 measured centres have no finished calculation.", "known_error": "In tests in HSE06 on a few centres, the largest coupling of the atom with the most spin changed by up to 7% in a cell twice as large (5 centres, in SiC, AlN, Si₃N₄ and HfO₂), by up to 3% with a higher cutoff and finer grids (9 centres), and by under 1% when relaxed further (10). In the first two of those tests, weaker couplings changed by up to 11% and 6%. All of those were at the Γ point. For five more centres in smaller cells of InGaZnO₄, In₂O₃ and ZnO, three of them at a mean-value point, the higher cutoff and finer grids changed none by over 4%. In narrower gaps the spin reaches further, and the errors are larger: for Se⁺ in Si, in PBEsol, 512 sites on a mesh changed the nearest Si's coupling by about 20%, and a weaker one by over a factor of two. Each PAW file was tested on a few small radicals or free ions, against all-electron X2C in PySCF in the same functional, with the coupling's operator by our own code. Each isotope below has VASP's error in a for the worst test with s-like spin, and for the worst with pure p or d spin, whose a comes from polarisation alone, where there was such a test. Those errors are percentages of the all-electron HSE06 value, and a positive one lies on the side away from zero. With p or d spin, much of r²SCAN's and PBEsol's difference from HSE06 in a is this error in the core's treatment, so b and the atoms' spins compare the functionals more fairly. The field gradients weren't tested in that way. Quadrupole couplings of B, Zn, Ga, Ge and In may be somewhat off. Searching 61 defects again, with three times the random moves, found a lower state at 7 of their 183 stable charges (4%).", "definitions": "Couplings are for H = S·A·I, with the state's whole spin S, and include the sign of the isotope's magnetic moment. The isotropic part a is the contact term. The axial part b is half of the dipolar principal value of largest size, so an axial tensor has a + 2b along its axis and a − b across it. At g = 2, 28.0 MHz splits a line by 1 mT. Vzz is the electric field gradient's principal value of largest size, and η is |Vxx − Vyy|/|Vzz|. In the methods other than HSE06, b and Vzz are from the principal values whose axes lie nearest to HSE06's. An atom's spin is the net spin, in electrons, of all the space that is nearer to it than to any other atom, so a vacancy's is shared among its neighbours. The parts by angular momentum are those within its PAW sphere, which misses much of a diffuse orbital and can take in some of a neighbour's. Places are in Å from the defect's middle. They and the axes are in the Cartesian frame of the primitive cell below. A small v is a vacancy.", "notes": ["The quadrupole coupling of Al may be somewhat too small, through its PAW file."], "structure_in_HSE06": {"in_words": "One N lies on a 4-fold site of O, with 4 Al at 1.87 to 1.99 Å. One N lies on a 4-fold site of O, with 4 Al at 1.84 to 1.99 Å. Those two atoms are 2.61 Å apart.", "atoms_as_element_x_y_z_spin": ["N 0.43 -0.67 1.03 0.63", "N -0.43 0.67 -1.03 0.25", "Al 1.24 0.58 -0.30 0.00", "Al -1.16 -0.78 -1.90 0.00", "Al -1.22 -0.78 1.90 0.00", "Al 1.18 -2.17 0.18 0.00", "Al -1.13 1.92 0.23 0.00", "Al 1.15 0.63 2.35 0.01", "Al -1.18 1.93 -2.38 0.03", "O -0.45 3.26 -1.11 0.01", "O 2.69 0.62 1.04 0.00", "O 0.49 1.93 1.11 0.00", "O -2.67 1.98 -1.10 0.00"]}, "spin_on_all_atoms_by_element": {"HSE06": {"Al": 0.04, "N": 0.88, "O": 0.07}, "DD-PBE0": {"Al": 0.04, "N": 0.89, "O": 0.07}, "r²SCAN": {"Al": 0.04, "N": 0.87, "O": 0.09}, "PBEsol": {"Al": 0.06, "N": 0.83, "O": 0.11}}, "isotopes": {"¹⁴N": {"I": "1", "γ/2π_MHz/T": 3.078, "Q_barn": 0.02044, "natural_abundance_percent": 99.632, "tests_on_radicals": {"with s-like spin": {"all_electron_a_in_HSE06_MHz": 127, "VASP's_error_percent": {"HSE06": 2, "r²SCAN": 13, "PBEsol": 5}}, "with pure p spin": {"all_electron_a_in_HSE06_MHz": 26.2, "VASP's_error_percent": {"HSE06": 6, "r²SCAN": 67, "PBEsol": 22}}, "VASP's_error_in_b_in_HSE06_percent": 3}}, "²⁷Al": {"I": "5/2", "γ/2π_MHz/T": 11.103, "Q_barn": 0.1466, "natural_abundance_percent": 100.0, "tests_on_radicals": {"with s-like spin": {"all_electron_a_in_HSE06_MHz": 640, "VASP's_error_percent": {"HSE06": -1, "r²SCAN": -5, "PBEsol": 0}}, "with pure p spin": {"all_electron_a_in_HSE06_MHz": -118, "VASP's_error_percent": {"HSE06": 4, "r²SCAN": 11, "PBEsol": -4}}, "VASP's_error_in_b_in_HSE06_percent": 0}}, "¹⁷O": {"I": "5/2", "γ/2π_MHz/T": -5.774, "Q_barn": -0.0256, "natural_abundance_percent": 0.038, "tests_on_radicals": {"with s-like spin": {"all_electron_a_in_HSE06_MHz": -275, "VASP's_error_percent": {"HSE06": 3, "r²SCAN": 15, "PBEsol": 6}}, "with pure p spin": {"all_electron_a_in_HSE06_MHz": -58.8, "VASP's_error_percent": {"HSE06": 5, "r²SCAN": 69, "PBEsol": 19}}, "VASP's_error_in_b_in_HSE06_percent": 2}}}, "about_the_shells": "No symmetry was imposed on the runs. The approximate point group has those of the crystal's operations that keep the nearby atoms within 0.07 Å (0.2 Å in a flexible network, if its bonds match), and the main spins and their couplings within 15%, in HSE06 or on a mesh if one was run. Spins and tensors are averaged over it, since the supercell and its k-point often have less symmetry than the defect. Where they split like nuclei by more than that, the group found is too low. A shell is the nuclei of one element that lie about as far from the defect's middle and whose principal values match within about 5% of the largest, by symmetry or by chance. Its values are their mean, and its place, neighbours and axis are those of one of them. Only the defect's own atoms, those with the most spin and the most strongly coupled are given, and none that lies nearly as close to the defect's image in the next cell. The values are for one frozen structure, whose spin can be gathered on fewer atoms than ESR finds. A real centre that hops or tunnels between like distortions shows their average, and one on another of the host's sites may differ.", "approximate_point_group": "C1", "shells": [{"nucleus": "¹⁴N", "count": 1, "role": "the defect's own and the one with the most spin in HSE06", "place_Å": "0.43 -0.67 1.03", "neighbours": "4 Al at 1.87 to 1.99 Å", "spin_on_each_atom": {"HSE06": 0.629, "DD-PBE0": 0.66, "r²SCAN": 0.604, "PBEsol": 0.536}, "spin_in_its_sphere_in_HSE06": {"s": 0.016, "p": 0.42}, "isotropic_a_MHz": {"HSE06": 21.5, "DD-PBE0": 23.3, "r²SCAN": 38.1, "PBEsol": 15.6}, "core's_part_of_a_in_HSE06_MHz": -30.3, "axial_b_MHz": {"HSE06": 30.8, "DD-PBE0": 32.2, "r²SCAN": 30.1, "PBEsol": 25.8}, "principal_values_in_HSE06_MHz": [83.2, -9.37, -9.17], "axis_of_b_in_HSE06": "0.50 -0.42 0.75", "quadrupole_coupling_eQVzz/h_MHz": {"HSE06": 4.54, "DD-PBE0": 4.8, "r²SCAN": 4.35, "PBEsol": 3.72}, "η_in_HSE06": 0.11}, {"nucleus": "¹⁴N", "count": 1, "role": "the defect's own", "place_Å": "-0.43 0.67 -1.03", "from_the_nearest_atom_with_the_most_spin_Å": 2.61, "neighbours": "4 Al at 1.84 to 1.99 Å", "spin_on_each_atom": {"HSE06": 0.254, "DD-PBE0": 0.234, "r²SCAN": 0.269, "PBEsol": 0.295}, "spin_in_its_sphere_in_HSE06": {"s": 0.01, "p": 0.179}, "isotropic_a_MHz": {"HSE06": 18.6, "DD-PBE0": 19.7, "r²SCAN": 24.7, "PBEsol": 14.7}, "core's_part_of_a_in_HSE06_MHz": -12.9, "axial_b_MHz": {"HSE06": 13.2, "DD-PBE0": 12.3, "r²SCAN": 14.0, "PBEsol": 14.6}, "principal_values_in_HSE06_MHz": [45.0, 5.46, 5.34], "axis_of_b_in_HSE06": "0.05 -0.60 0.80", "quadrupole_coupling_eQVzz/h_MHz": {"HSE06": 2.27, "DD-PBE0": 2.12, "r²SCAN": 2.36, "PBEsol": 2.51}, "η_in_HSE06": 0.31}, {"nucleus": "²⁷Al", "count": 1, "place_Å": "-1.18 1.93 -2.38", "from_the_nearest_atom_with_the_most_spin_Å": 4.58, "neighbours": "5 O at 1.87 to 1.98 Å and 1 N at 1.99 Å", "spin_on_each_atom": {"HSE06": 0.027, "DD-PBE0": 0.025, "r²SCAN": 0.029, "PBEsol": 0.031}, "spin_in_its_sphere_in_HSE06": {"s": 0.006, "p": 0.012, "d": 0.006}, "isotropic_a_MHz": {"HSE06": 49.0, "DD-PBE0": 46.5, "r²SCAN": 53.4, "PBEsol": 59.0}, "axial_b_MHz": {"HSE06": 5.72, "DD-PBE0": 5.39, "r²SCAN": 5.96, "PBEsol": 6.34}, "principal_values_in_HSE06_MHz": [60.4, 43.3, 43.2], "axis_of_b_in_HSE06": "0.43 -0.64 0.64", "quadrupole_coupling_eQVzz/h_MHz": {"HSE06": -2.68, "DD-PBE0": -2.92, "r²SCAN": -2.5, "PBEsol": -2.18}, "η_in_HSE06": 0.53}, {"nucleus": "²⁷Al", "count": 1, "place_Å": "1.24 0.58 -0.30", "from_the_nearest_atom_with_the_most_spin_Å": 1.99, "neighbours": "2 N at 1.84 to 1.99 Å and 4 O at 1.87 to 2.09 Å", "spin_on_each_atom": {"HSE06": 0.0, "DD-PBE0": 0.0, "r²SCAN": 0.0, "PBEsol": 0.003}, "spin_in_its_sphere_in_HSE06": {"s": -0.003, "d": 0.004}, "isotropic_a_MHz": {"HSE06": -31.0, "DD-PBE0": -34.2, "r²SCAN": -25.9, "PBEsol": -18.3}, "axial_b_MHz": {"HSE06": 2.41, "DD-PBE0": 2.62, "r²SCAN": 2.11, "PBEsol": 1.94}, "principal_values_in_HSE06_MHz": [-33.6, -33.2, -26.2], "axis_of_b_in_HSE06": "0.01 -0.60 0.80", "quadrupole_coupling_eQVzz/h_MHz": {"HSE06": -9.26, "DD-PBE0": -9.6, "r²SCAN": -8.81, "PBEsol": -8.38}, "η_in_HSE06": 0.94}, {"nucleus": "²⁷Al", "count": 1, "place_Å": "-1.22 -0.78 1.90", "from_the_nearest_atom_with_the_most_spin_Å": 1.87, "neighbours": "5 O at 1.86 to 2.01 Å and 1 N at 1.87 Å", "spin_on_each_atom": {"HSE06": 0.001, "DD-PBE0": 0.001, "r²SCAN": 0.0, "PBEsol": 0.003}, "spin_in_its_sphere_in_HSE06": {"s": -0.002, "p": -0.002, "d": 0.002}, "isotropic_a_MHz": {"HSE06": -18.8, "DD-PBE0": -20.5, "r²SCAN": -18.8, "PBEsol": -14.4}, "axial_b_MHz": {"HSE06": 1.16, "DD-PBE0": 1.17, "r²SCAN": 1.04, "PBEsol": 1.11}, "principal_values_in_HSE06_MHz": [-20.2, -19.7, -16.5], "axis_of_b_in_HSE06": "-0.56 -0.29 0.77", "quadrupole_coupling_eQVzz/h_MHz": {"HSE06": -7.65, "DD-PBE0": -7.62, "r²SCAN": -7.59, "PBEsol": -7.7}, "η_in_HSE06": 0.46}, {"nucleus": "²⁷Al", "count": 1, "place_Å": "1.18 -2.17 0.18", "from_the_nearest_atom_with_the_most_spin_Å": 1.88, "neighbours": "5 O at 1.87 to 1.98 Å and 1 N at 1.88 Å", "spin_on_each_atom": {"HSE06": 0.005, "DD-PBE0": 0.004, "r²SCAN": 0.003, "PBEsol": 0.006}, "spin_in_its_sphere_in_HSE06": {"s": -0.002, "p": -0.001, "d": 0.002}, "isotropic_a_MHz": {"HSE06": -17.7, "DD-PBE0": -18.9, "r²SCAN": -18.5, "PBEsol": -13.9}, "axial_b_MHz": {"HSE06": 1.51, "DD-PBE0": 1.55, "r²SCAN": 1.32, "PBEsol": 1.38}, "principal_values_in_HSE06_MHz": [-19.5, -18.9, -14.7], "axis_of_b_in_HSE06": "-0.17 0.59 0.79", "quadrupole_coupling_eQVzz/h_MHz": {"HSE06": -6.48, "DD-PBE0": -6.42, "r²SCAN": -6.46, "PBEsol": -6.58}, "η_in_HSE06": 0.31}, {"nucleus": "¹⁷O", "count": 1, "place_Å": "2.10 -0.77 3.20", "from_the_nearest_atom_with_the_most_spin_Å": 2.74, "neighbours": "4 Al at 1.86 to 1.99 Å", "spin_on_each_atom": {"HSE06": 0.024, "DD-PBE0": 0.023, "r²SCAN": 0.025, "PBEsol": 0.027}, "spin_in_its_sphere_in_HSE06": {"s": 0.001, "p": 0.018}, "isotropic_a_MHz": {"HSE06": -10.3, "DD-PBE0": -10.9, "r²SCAN": -11.6, "PBEsol": -8.88}, "core's_part_of_a_in_HSE06_MHz": 3.0, "axial_b_MHz": {"HSE06": -4.02, "DD-PBE0": -4.02, "r²SCAN": -4.32, "PBEsol": -4.26}, "principal_values_in_HSE06_MHz": [-18.4, -6.31, -6.3], "axis_of_b_in_HSE06": "0.63 0.06 0.78", "quadrupole_coupling_eQVzz/h_MHz": {"HSE06": 2.4, "DD-PBE0": 2.41, "r²SCAN": 2.28, "PBEsol": 2.23}, "η_in_HSE06": 0.51}, {"nucleus": "²⁷Al", "count": 1, "place_Å": "1.15 0.63 2.35", "from_the_nearest_atom_with_the_most_spin_Å": 1.98, "neighbours": "5 O at 1.87 to 2.01 Å and 1 N at 1.98 Å", "spin_on_each_atom": {"HSE06": 0.009, "DD-PBE0": 0.009, "r²SCAN": 0.007, "PBEsol": 0.009}, "spin_in_its_sphere_in_HSE06": {"p": 0.002, "d": 0.002}, "isotropic_a_MHz": {"HSE06": 3.51, "DD-PBE0": 3.06, "r²SCAN": 3.0, "PBEsol": 7.36}, "axial_b_MHz": {"HSE06": 2.55, "DD-PBE0": 2.64, "r²SCAN": 2.35, "PBEsol": 2.31}, "principal_values_in_HSE06_MHz": [8.61, 1.02, 0.9], "axis_of_b_in_HSE06": "0.30 0.76 0.57", "quadrupole_coupling_eQVzz/h_MHz": {"HSE06": -3.61, "DD-PBE0": -3.49, "r²SCAN": -3.65, "PBEsol": -3.9}, "η_in_HSE06": 0.98}], "agreement_between_methods": {"about": "Each is against HSE06. The overlap is 1 − Σ|s − s′|/Σ(|s| + |s′|) over all atoms, and is 1 where their spins are the same. The counts and the mean are over the shells above that have a principal value of 5 MHz or more in HSE06, and the mean is of the changes' sizes, in the principal value whose axis lies nearest to that of HSE06's largest.", "DD-PBE0": {"overlap_of_the_atoms'_spins": 0.97, "shells_with_the_same_sign_of_a": "8 of 8", "same_strongest_shell": true, "mean_change_in_the_largest_principal_value_percent": 5}, "r²SCAN": {"overlap_of_the_atoms'_spins": 0.97, "shells_with_the_same_sign_of_a": "8 of 8", "same_strongest_shell": true, "mean_change_in_the_largest_principal_value_percent": 10}, "PBEsol": {"overlap_of_the_atoms'_spins": 0.91, "shells_with_the_same_sign_of_a": "8 of 8", "same_strongest_shell": false, "mean_change_in_the_largest_principal_value_percent": 20}}, "host_crystal": {"space_group": "R-3c", "primitive_cell_Å": ["-4.7596 0.0000 0.0000", "2.3798 -4.1219 0.0000", "-2.3798 1.3740 4.3321"], "supercell_matrix": [[-2, -3, -1], [0, 2, -1], [3, 0, -1]], "nearest_image_Å": 12.7}, "run_times": ["a rough start in PBEsol or PBEsol+U, an HSE06 relaxation, and the couplings in HSE06 and then in the three other methods, in VASP (190 atoms): 2,956 s on 16 vCPUs (AMD EPYC)."]}